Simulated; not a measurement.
{"formula": "Cs2AgScCl6", "space_group": "Fm-3m", "property": "electric field gradients and quadrupole couplings", "method": {"name": "r²SCAN+rVV10", "program": "dft", "known_error": "In our tests on 74 crystals, 83 quadrupole couplings of various elements lay typically 10% from the measured ones, and within 25% four times in five, though small ones can be far off."}, "notes": ["The gradients are for atoms at rest. Vzz is the tensor's principal value of largest size. A coupling is the size of eQVzz/h, for the isotope's tabulated quadrupole moment Q (Stone, IAEA, INDC(NDS)-0833, 2021).", "The remaining notes are on the crystal's structure and ground state.", "r²SCAN+rVV10 puts Cu's and Ag's filled d levels too high, so such a compound's gap is typically 1 to 2 eV too narrow, and can close."], "structure": {"cell": {"a": 10.376}, "sites": [["Cs", "8c", 0.25, 0.25, 0.25], ["Ag", "4a", 0, 0, 0], ["Sc", "4b", 0.5, 0.5, 0.5], ["Cl", "24e", 0.2604, 0, 0]], "relaxed_in": "r²SCAN+rVV10", "starting_structure": "a calculated one from the Materials Project"}, "values": {"sites": {"Cs": {"Vzz_1e21_V_per_m2": 0.0}, "Ag": {"Vzz_1e21_V_per_m2": 0.0}, "Sc": {"Vzz_1e21_V_per_m2": 0.0}, "Cl": {"Vzz_1e21_V_per_m2": 7.83, "asymmetry": 0.0, "Vzz_axis": "along ⟨100⟩ (along its bonds to Ag and Sc)", "isotope": "35Cl", "quadrupole_coupling_size_MHz": 15.5, "highest_NQR_line_MHz": 7.73}}}, "ground_state": {"method": "r²SCAN+rVV10", "program": "dft", "energy_above_hull_meV_per_atom": 0, "magnetic_order": "none"}, "notes_on_the_results": {"notes": ["Among the atoms of Cl, Vzz lies along 3 different directions.", "By Löwdin's projections, Cl's p orbital along the axis of Vzz holds 1.77 electrons, and the two across it 1.86 each on average. These counts move charge from anions to cations, so they compare only between sites with like neighbours, and to about 0.03 electron. In our tests an imbalance of under 0.2 electron followed the gradient poorly."]}, "run_times": {"this_property": ["r²SCAN+rVV10 single point with electric field gradients (10 atoms, 5×5×5 k-mesh): 16 s on 4 vCPUs (Intel Xeon).", "r²SCAN+rVV10 single point (10 atoms, 5×5×5 k-mesh): 19 s on 4 vCPUs (Intel Xeon).", "Together these used 2.3 vCPU-minutes."]}}